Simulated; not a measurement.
{"formula": "Ba2PdZnAl6", "space_group": "R-3m", "property": "plasma frequency and Fermi velocity", "method": {"name": "r²SCAN", "program": "The DFT code and BoltzTraP2 26.3.1", "known_error": "In our tests on 28 metals, its plasma frequencies missed the measured ones by 13% in the median and were mostly too high, most of all in the magnets Fe and FeSn, at 1.7 and 2.6 times the measured."}, "notes": ["BoltzTraP2 interpolated the bands from 781 irreducible k-points. The sums over the Fermi surface are at 300 K, without spin–orbit coupling. The plasma frequency is Drude's, unscreened. All electrons are taken to have one mean free path λ, which isn't calculated. Correlations that make electrons heavier are left out."], "values": {"plasma_frequency_eV": 3.65, "rms_fermi_velocity_1e5_m_per_s": 6.61, "resistivity_times_mean_free_path_1e-16_ohm_m2": 25.1, "lowest_plasma_frequency_eV": 3.25, "highest_plasma_frequency_eV": 3.84, "resistivity_times_mean_free_path_along_best_axis_1e-16_ohm_m2": 22.6, "resistivity_times_mean_free_path_along_worst_axis_1e-16_ohm_m2": 32.1}, "structure": {"cell": {"a": 6.639, "c": 18.46}, "sites": [["Ba", "6c", 0, 0, 0.2019], ["Pd", "3a", 0, 0, 0], ["Zn", "3b", 0, 0, 0.5], ["Al", "18h", 0.131, 0.869, 0.6213]], "relaxed_in": "r²SCAN", "starting_structure": "a calculated one from the Alexandria database"}, "ground_state": {"method": "r²SCAN", "program": "dft", "energy_above_hull_meV_per_atom": 52, "magnetic_order": "none"}, "notes_on_the_results": {"notes": ["The plasma frequency is 3.84 eV in the ab plane and 3.25 along c, with a root mean square of 3.65. On their own k-mesh, these sums have 0.27 states per eV and atom at the Fermi level.", "The resistivity times λ is 22.6 × 10⁻¹⁶ Ω m² in the ab plane and 32.1 along c, with a harmonic mean of 25.1."]}, "run_times": {"this_property": ["r²SCAN single point with band energies (10 atoms, 6×6×6 k-mesh, bands at 44 k-points): 15 s on 4 vCPUs (AMD EPYC).", "r²SCAN single point with band energies, 6 runs (10 atoms, 6×6×6 k-mesh): from 6 s (bands at 111 k-points) to 17 s (bands at 781 k-points) on 16 vCPUs (AMD EPYC), summing to 68 s.", "BoltzTraP2, band interpolation and Boltzmann transport, 4 runs (10 atoms): from 5 s (3 bands, 44 irreducible k-points) to 10 s (4 bands, 781 irreducible k-points) on 4 vCPUs (AMD EPYC), summing to 30 s.", "Together these used 21 vCPU-minutes."]}}